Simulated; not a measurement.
{"formula": "MnS2", "space_group": "Pa-3", "property": "electric field gradients and quadrupole couplings", "method": {"name": "r²SCAN", "program": "dft", "known_error": "In our tests on 74 crystals, none a known magnet or with a U, 83 quadrupole couplings lay typically 10% from the measured ones, but small ones can be far off, and in four salts with nearly degenerate d orbitals Fe's Mössbauer splittings were mostly 1.6 to 3 times too large."}, "notes": ["The gradients are for atoms at rest. Vzz is the tensor's principal value of largest size. A coupling is the size of eQVzz/h, for the isotope's tabulated quadrupole moment Q (Stone, IAEA, INDC(NDS)-0833, 2021).", "The gradients are those of the magnetic state, whose order, uneven filling of the orbitals or slight distortion can give a site a gradient or an asymmetry that the structure's symmetry forbids. Where it makes a site's atoms differ, the largest is given. An NQR line leaves out the hyperfine field of that order, which would split it.", "The remaining notes are on the crystal's structure and ground state.", "A real form can lie above another if it is made at high pressure or temperature. DFT can also misrank two forms, as r²SCAN puts rutile above anatase, and hcp Co above bcc.", "r²SCAN can choose the wrong magnetic order, or give one to a crystal that really has none."], "caution": "The crystal's structure or ground state is in some doubt; see the notes after the results.", "values": {"sites": {"Mn": {"Vzz_1e21_V_per_m2": 0.5, "asymmetry": 0.59, "Vzz_axis": "at 65° to its shortest bond (to S)", "isotope": "55Mn", "quadrupole_coupling_size_MHz": 4.03, "highest_NQR_line_MHz": 1.14}, "S": {"Vzz_1e21_V_per_m2": 24.2, "asymmetry": 0.01, "isotope": "33S", "quadrupole_coupling_size_MHz": 40.5, "highest_NQR_line_MHz": 20.3}}}, "structure": {"cell": {"a": 6.056}, "sites": [["Mn", "4a", 0, 0, 0], ["S", "8c", 0.4004, 0.4004, 0.4004]], "relaxed_in": "r²SCAN", "starting_structure": "a measured one from the Crystallography Open Database"}, "ground_state": {"method": "r²SCAN", "program": "dft", "energy_above_hull_meV_per_atom": 64, "magnetic_order": "antiferromagnetic"}, "notes_on_the_results": {"notes": ["By Löwdin's projections, Mn's d orbitals hold 5.35 electrons, and dxy + dx²−y² − (dxz + dyz)/2 − dz² is 0.00, with z along the axis of Vzz. These counts move charge from anions to cations, so they compare only between sites with like neighbours, and to about 0.03 electron. A positive imbalance makes Vzz more positive, but uneven p orbitals, which aren't counted, often outweigh it.", "The remaining notes are on the crystal's structure and ground state.", "The crystal lies 64 meV per atom above another structure of this formula, one built by analogy with a form of VS₂, in space group P-3m1.", "In its magnetic order, a distortion shifts atoms by up to 0.02 Å, which is averaged out in the structure that is given.", "Without a U, the gap in r²SCAN of a compound with moments on an open d shell can be several times too narrow."]}, "run_times": {"this_property": ["r²SCAN single point with electric field gradients (24 atoms, 128 k-points, spin-polarised): 36 s on 16 vCPUs (AMD EPYC).", "r²SCAN single point (24 atoms, 128 k-points, spin-polarised): 39 s on 16 vCPUs (AMD EPYC).", "Together these used 20 vCPU-minutes."]}}